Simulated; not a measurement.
{"formula": "InGeSe", "space_group": "R-3m", "property": "point defect", "of": {"defect": "Br on Se's site"}, "method": {"name": "HSE06 supercell at one k-point, with the atoms held where r²SCAN+rVV10 left them after a search in PBEsol, and corrected for its size", "program": "VASP 6.6.1, with our DFT code for the band gap and the permittivities, and pydefect 0.10.1 for the correction", "known_error": "Twenty donors' levels were 0.13 eV from measured ones on average, but the eight deeper than 0.1 eV were 0.3 off and the worst 1.2."}, "notes": ["Charges from +1 to −1 were calculated, in a supercell of 48 atoms whose images lie 10.6 Å apart. There, at one mean-value k-point, away from Γ, VASP relaxed eleven defect structures with PBEsol, and then, with r²SCAN+rVV10, the best at each charge that the defect held. A relaxation stops, often at its first step in the second functional, once it is predicted to gain under 4 meV more in the first or 8 meV in the second, and that gain is counted. One that runs out of steps may have up to 50 meV left. The size correction (after Kumagai and Oba) uses a static permittivity of 8.6 to 12.0 by axis, from our DFT code's perturbation theory with r²SCAN. That functional gives this crystal a direct gap of only 0.43 eV, so the permittivity is a rough one, from a coarse k-mesh that avoids the points of high symmetry.", "Only the nearest neighbours are listed, so longer bonds may be left out.", "A shallow level's depth isn't the hybrid's own, since the model takes its mass and permittivity from the study in r²SCAN."], "caution": "Some of these results are doubtful; see the notes after them.", "structure": {"cell": {"a": 4.016, "c": 35.146}, "sites": [["In", "6c", 0, 0, 0.2529], ["Ge", "6c", 0, 0, 0.1784], ["Se", "6c", 0, 0, 0.3779]], "relaxed_in": "r²SCAN+rVV10", "starting_structure": "a calculated one from the Alexandria database"}, "values": {"host_band_gap_eV": 0.75, "stable_charges": [1, 0], "transition_levels": [{"charges": "+1/0", "above_valence_band_eV": 0.74, "below_conduction_band_eV": 0.01, "kind": "shallow donor"}]}, "ground_state": {"method": "r²SCAN+rVV10", "program": "our DFT code", "energy_above_hull_meV_per_atom": 6, "magnetic_order": "none"}, "notes_on_the_results": {"notes": ["VASP then ran HSE06 on three of the defect's structures and on the perfect cell, with the atoms held. Those are the states that were stable in r²SCAN or might become so, and the hybrid hasn't tested any other charge. The valence-band top is the perfect cell's highest level, moved by r²SCAN's step from its k-point to the true top, and the gap of 0.7 eV is HSE06's by our DFT code.", "As the Fermi level rises through the gap, the defect's charge goes from +1 to 0. (+1/0) is shallow: no deeper state of its electron was found, and a hydrogen-like model with a calculated band mass of 0.086 free-electron masses binds it by roughly 0.01 eV. No negative state was found to be stable in the gap (though the crossing (+1/−1) lies only 0.36 eV inside the conduction band).", "Counting from the valence-band top, the study from r²SCAN+rVV10's energies, in the same gap, has (+1/0) shallow, about 0.01 eV from the conduction-band bottom by a hydrogen-like model.", "At a charge of +1, it has 3 In at 2.80 Å, where Se had 3 In at 2.64 Å.", "In HSE06 some of the charge is in a band at a charge of 0, so that state is left out.", "These further numbers aren't settled. A state at a charge of 0 isn't counted, since some of the charge is in a band. If it is counted, then by HSE06's own states, at +1, 0 and −1, (+1/0) lies 0.57 eV inside the conduction band. The energy of so spread an electron depends on the cell. At its one k-point, the perfect crystal's lowest empty level lies 0.87 eV above the conduction-band bottom, and the electron gains up to 0.10 eV by exchange with itself.", "The remaining notes are on the crystal's structure and ground state.", "In r²SCAN+rVV10, a gap as narrow as this crystal's is often half the real one, or less."]}, "run_times": {"this_property": ["Our DFT code, r²SCAN single point, 2 runs (6 atoms): 4 s (100 k-points) and 13 s (338 k-points) on 4 vCPUs.", "Our DFT code, r²SCAN single point with band energies, 3 runs (6 atoms): from 6 s (98 k-points, bands at 4 k-points) to 8 s (169 k-points, bands at 88 k-points) on 4 vCPUs, summing to 21 s.", "Our DFT code, HSE06 single point (6 atoms, 98 k-points): 21 s on 16 vCPUs (AMD EPYC).", "Our DFT code, r²SCAN DFPT permittivity and Born charges with their ground state (6 atoms, 64 k-points): 5.1 min on 4 vCPUs (AMD EPYC).", "Our DFT code, r²SCAN DFPT Γ-point phonons with their ground state (6 atoms, 64 k-points): 9.5 min on 4 vCPUs (AMD EPYC).", "pydefect, finite-size charge corrections, 12 runs: 2 to 3 s each on 4 vCPUs (Intel Xeon), summing to 25 s.", "Its runs, timed or not, include those on the perfect crystal, and the semilocal search for the defect's structures."]}}